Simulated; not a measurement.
{"material": "amorphous SiO₂/largely crystalline HfO₂ with an oxide layer of 75% Gd and 25% Ca", "family": "dipole layers between amorphous silica and largely crystalline hafnia", "design": {"dopant": "Gd", "codopant": "Ca", "share": 25}, "added_cations_1e14_per_cm2": {"Ca": 1.81, "Gd": 5.44}, "method": "Learned potentials made this structure. NEP89 quenched the two films, and PET-MAD relaxed them, and then, with every mass set to 25 u, melted the middle of the stack at 5000 K, held it at 3200 K for 4.5 ps, cooled it to 1400 K in 9 ps and then to 100 K, and relaxed it. r²SCAN in VASP at 420 eV (PAW, Γ point, dipole correction) then relaxed it for up to 12 steps, towards 0.12 eV/Å. Atoms tagged 0 stayed where the potentials put them, and those tagged 2 moved as one body. A threshold shift is the vacuum step of a blank, which is the same stack with a layer of HfO₂, less this stack's. The learned potential is poor for open 4f shells, so it melted Y in place of Gd, and only the DFT relaxation tells the two apart. There Gd is trivalent, with its 4f electrons held in the core, so their levels are left out of the gap. Our DFT code has no PAW file of Eu, Gd or Yb with 4f in the core, so VASP calculated these cells. The undoped ones are our DFT code's.", "check_against_measurements": "This method missed its check: for six elements, differences between mean shifts were 0.32 V off, where 0.25 was allowed and predicting no change gives 0.44. That supports a large change's direction, and not its size. The other quantities are unchecked. No measured shift was compared for Ca. Measured with Gd alone, in other stacks: about −0.35 V from a cap of unknown dose, though +0.11 V without the gate's silicon overlayer (Caraveo-Frescas et al., Applied Physics Letters, 2012).", "limits": "There is no silicon channel, gate metal or fixed charge, and the layer was put at the interface by hand. The potentials have no explicit long-range electrostatics. PET-MAD's energies favour large dipoles more than r²SCAN's do, so it probably exaggerates differences between layers. The slab's free faces can set its gap. The melt's height is fixed by an assumed volume for each oxide, which the added thickness mostly repeats.", "note": "This is one small glass. Its step scatters from glass to glass by 0.6 to 1.2 V, depending on the layer, so only the mean of many is a prediction. A state's shares are of its weight inside VASP's PAW spheres, and another division would give other shares.", "zero_of_the_shifts": "The blank only adds HfO₂ to HfO₂, which should shift nothing, yet its vacuum step lies 0.26 ± 0.05 V from that of the stack with no layer, for an unknown cause. So the zero of these shifts is unsure by about that much, and those from the blank were mostly more negative than the measured ones.", "threshold_shift_of_all_cells_V": {"mean": -0.67, "standard_error": 0.079, "cells": 127, "mean_from_the_stack_with_no_layer": -0.409}, "r2SCAN": {"vacuum_step_hafnia_less_silica_eV": -1.506, "slab_gap_eV": 3.658, "highest_filled_state_shares": {"Si": 0.0, "O": 0.92, "Hf": 0.0, "Gd": 0.07, "Ca": 0.01}, "lowest_empty_state_shares": {"Si": 0.0, "O": 0.14, "Hf": 0.86, "Gd": 0.0, "Ca": 0.0}, "threshold_shift_V": -0.095, "largest_force_left_eV_per_angstrom": 0.142, "dopants": {"Ca": {"effective_coordination_number": 4.96, "oxygen_bond_angstrom": 2.379, "share_of_its_oxygens_on_Si": 0.36, "share_of_its_oxygens_on_Hf": 0.64}, "Gd": {"effective_coordination_number": 5.38, "oxygen_bond_angstrom": 2.285, "share_of_its_oxygens_on_Si": 0.58, "share_of_its_oxygens_on_Hf": 0.42}}, "Si_O_Si_bridges": 42, "oxygens_on_one_Si": 13, "O_O_bonds": 0}, "structure_from_the_learned_potentials": {"cell_angstrom": [10.5, 10.5, 29.0], "elements": "Si Si Si Si O Si O O O O O O O O Si O Si O O O O Si Si O Si O Si Si O Si O Si O O Si O O Si Si O Si O O O Si O Si O O O O O O O O Si O O O Si O O O O O O Si O O O Si O O O O Hf Hf Hf O O Hf O Hf O Hf O O Hf O O Hf Hf O O Hf Hf O O Hf Hf O O O O Hf O O Hf O Hf O O Hf O O O O O O O Hf O O O O Hf Hf O O O O O Hf Hf O O O O O O O O Hf Hf Gd O O O Gd O Gd Gd Gd O O Ca Ca O O O O Gd O", "tags": "1011010101001010100110011001000000101001000111001101111100101101010111101222222221111221111221211111112211122121212122121112112122111222121222221111111111111111111", "positions_angstrom": [[3.767, 0.103, 11.903], [0.029, 0.477, 6.364], [4.356, 3.086, 12.494], [1.385, 1.08, 10.056], [0.359, 4.674, 5.724], [9.573, 2.857, 11.384], [9.82, 3.483, 7.746], [8.732, 1.798, 12.243], [0.684, 6.24, 7.934], [7.495, 8.08, 11.672], [0.181, 1.954, 5.712], [3.672, 9.9, 8.016], [9.69, 7.719, 10.106], [10.15, 7.222, 5.735], [4.292, 4.142, 9.6], [7.643, 7.976, 5.813], [10.208, 6.396, 9.299], [6.54, 6.491, 7.611], [8.519, 3.264, 5.444], [3.756, 9.472, 10.647], [0.578, 0.337, 14.15], [5.299, 6.483, 8.623], [2.772, 0.63, 7.414], [3.261, 4.021, 13.215], [8.812, 8.706, 11.059], [7.267, 3.893, 7.666], [9.726, 9.904, 8.884], [2.602, 4.025, 14.726], [4.418, 3.445, 8.115], [9.18, 8.419, 6.24], [9.658, 9.838, 5.564], [4.358, 3.107, 6.544], [4.987, 6.878, 5.532], [2.139, 1.494, 8.642], [10.191, 4.499, 14.077], [1.559, 10.446, 6.572], [3.023, 6.88, 11.791], [0.732, 6.16, 6.304], [6.57, 6.749, 6.023], [5.086, 7.933, 9.322], [3.713, 6.039, 6.195], [9.44, 8.628, 7.859], [3.912, 6.239, 7.799], [4.458, 3.118, 10.854], [3.624, 8.785, 9.231], [5.834, 3.39, 13.08], [8.556, 4.02, 8.621], [9.779, 0.637, 7.808], [4.053, 1.537, 12.959], [9.891, 3.287, 15.109], [2.232, 6.563, 5.802], [0.353, 2.205, 10.6], [5.486, 5.294, 9.703], [9.823, 9.384, 12.145], [8.585, 3.35, 10.116], [10.37, 9.461, 13.65], [7.074, 5.351, 5.373], [8.817, 5.601, 8.944], [10.04, 4.018, 12.494], [9.993, 3.36, 6.135], [0.757, 5.905, 10.446], [2.503, 0.952, 11.202], [3.708, 4.437, 5.847], [0.645, 10.15, 9.682], [3.584, 1.677, 6.456], [3.796, 4.652, 15.707], [7.146, 3.866, 6.041], [2.954, 4.972, 9.867], [2.468, 7.66, 9.352], [8.526, 9.937, 9.973], [2.317, 6.378, 10.442], [5.812, 2.971, 5.811], [5.561, 2.821, 18.241], [0.596, 6.46, 23.574], [7.6, 6.459, 23.567], [4.099, 10.34, 22.097], [5.848, 2.505, 23.197], [7.599, 10.342, 22.098], [5.849, 3.976, 21.805], [9.351, 6.504, 21.612], [9.348, 2.504, 23.204], [2.094, 2.665, 15.375], [0.79, 9.19, 18.264], [6.273, 0.246, 17.766], [9.262, 1.296, 19.308], [5.85, 6.503, 21.612], [9.349, 3.976, 21.813], [6.208, 1.795, 16.358], [2.353, 5.557, 17.8], [7.899, 7.697, 19.469], [9.476, 7.549, 15.478], [7.599, 5.09, 22.094], [7.595, 3.652, 23.625], [0.62, 5.236, 19.999], [0.599, 5.092, 22.1], [7.528, 3.954, 18.067], [4.111, 0.493, 19.774], [0.356, 2.426, 18.999], [4.048, 4.467, 17.801], [2.145, 1.453, 19.405], [4.109, 5.628, 19.815], [5.01, 7.079, 13.724], [2.345, 1.256, 21.615], [2.348, 9.228, 21.813], [7.54, 9.104, 18.111], [7.686, 2.596, 19.707], [9.386, 10.186, 17.905], [0.597, 10.342, 22.1], [5.85, 1.253, 21.614], [6.013, 6.643, 19.492], [2.345, 6.507, 21.616], [0.258, 7.854, 16.886], [4.099, 5.091, 22.096], [3.188, 9.63, 13.095], [4.1, 6.457, 23.57], [0.563, 0.032, 19.968], [9.348, 9.227, 21.808], [4.1, 3.65, 23.623], [5.464, 10.331, 11.988], [5.85, 9.225, 21.808], [6.012, 1.337, 19.553], [7.571, 10.483, 19.95], [7.562, 5.243, 19.955], [0.598, 1.21, 23.575], [7.867, 7.912, 16.596], [9.406, 6.278, 19.502], [2.348, 2.504, 23.2], [0.621, 8.081, 14.059], [7.597, 8.901, 23.625], [0.596, 8.902, 23.626], [4.452, 1.075, 16.045], [5.605, 8.298, 18.482], [2.168, 6.58, 19.484], [2.347, 7.755, 23.201], [4.099, 8.899, 23.624], [0.599, 3.653, 23.627], [0.342, 7.715, 19.571], [7.599, 1.21, 23.574], [9.205, 5.088, 17.871], [4.098, 1.208, 23.569], [2.349, 3.977, 21.811], [9.348, 1.256, 21.618], [5.849, 7.753, 23.197], [9.348, 7.754, 23.198], [2.747, 0.562, 14.797], [2.92, 3.034, 18.526], [2.03, 0.293, 17.76], [9.265, 5.788, 14.474], [9.378, 1.234, 15.454], [1.279, 5.016, 14.502], [6.768, 1.363, 12.798], [2.883, 7.632, 14.031], [4.064, 9.677, 17.536], [6.738, 3.725, 16.143], [8.453, 2.116, 17.396], [0.694, 3.938, 17.345], [5.923, 5.211, 14.604], [3.134, 9.044, 15.728], [5.92, 5.434, 17.91], [9.088, 9.408, 14.692], [7.297, 1.082, 14.862], [5.358, 8.071, 11.847], [2.656, 8.355, 18.721]]}, "structure_after_r2SCAN": {"cell_angstrom": [10.5, 10.5, 29.0], "elements": "Si Si Si Si O Si O O O O O O O O Si O Si O O O O Si Si O Si O Si Si O Si O Si O O Si O O Si Si O Si O O O Si O Si O O O O O O O O Si O O O Si O O O O O O Si O O O Si O O O O Hf Hf Hf O O Hf O Hf O Hf O O Hf O O Hf Hf O O Hf Hf O O Hf Hf O O O O Hf O O Hf O Hf O O Hf O O O O O O O Hf O O O O Hf Hf O O O O O Hf Hf O O O O O O O O Hf Hf Gd O O O Gd O Gd Gd Gd O O Ca Ca O O O O Gd O", "tags": "1011010101001010100110011001000000101001000111001101111100101101010111101222222221111221111221211111112211122121212122121112112122111222121222221111111111111111111", "positions_angstrom": [[3.742, 0.103, 11.81], [0.029, 0.477, 6.364], [4.226, 3.096, 12.418], [1.367, 1.071, 10.036], [0.359, 4.674, 5.724], [9.584, 2.873, 11.332], [9.82, 3.483, 7.746], [8.794, 1.9, 12.363], [0.684, 6.24, 7.934], [7.335, 7.987, 11.513], [0.181, 1.954, 5.712], [3.672, 9.9, 8.016], [9.637, 7.732, 10.072], [10.15, 7.222, 5.735], [4.268, 4.132, 9.575], [7.643, 7.976, 5.813], [10.195, 6.418, 9.28], [6.54, 6.491, 7.611], [8.519, 3.264, 5.444], [3.537, 9.454, 10.595], [0.437, 0.316, 13.838], [5.299, 6.483, 8.623], [2.772, 0.63, 7.414], [2.968, 3.908, 12.986], [8.622, 8.678, 10.924], [7.267, 3.893, 7.666], [9.726, 9.904, 8.884], [2.447, 3.991, 14.544], [4.418, 3.445, 8.115], [9.18, 8.419, 6.24], [9.658, 9.838, 5.564], [4.358, 3.107, 6.544], [4.987, 6.878, 5.532], [2.139, 1.494, 8.642], [10.137, 4.585, 13.86], [1.559, 10.446, 6.572], [3.052, 6.828, 11.68], [0.732, 6.16, 6.304], [6.57, 6.749, 6.023], [5.045, 7.936, 9.312], [3.713, 6.039, 6.195], [9.44, 8.628, 7.859], [3.912, 6.239, 7.799], [4.44, 3.047, 10.776], [3.581, 8.758, 9.192], [5.665, 3.55, 12.982], [8.556, 4.02, 8.621], [9.779, 0.637, 7.808], [4.082, 1.521, 12.886], [9.802, 3.402, 14.894], [2.232, 6.563, 5.802], [0.292, 2.178, 10.513], [5.449, 5.292, 9.708], [9.551, 9.456, 11.996], [8.515, 3.302, 10.109], [10.207, 9.43, 13.442], [7.074, 5.351, 5.373], [8.817, 5.601, 8.944], [10.112, 4.093, 12.294], [9.993, 3.36, 6.135], [0.73, 5.931, 10.434], [2.43, 0.983, 11.237], [3.708, 4.437, 5.847], [0.627, 10.134, 9.698], [3.584, 1.677, 6.456], [3.702, 4.554, 15.448], [7.146, 3.866, 6.041], [2.898, 4.914, 9.815], [2.432, 7.619, 9.268], [8.415, 9.935, 9.846], [2.297, 6.346, 10.352], [5.812, 2.971, 5.811], [5.364, 2.518, 17.919], [0.342, 6.07, 23.181], [7.345, 6.069, 23.174], [3.845, 9.951, 21.703], [5.594, 2.115, 22.804], [7.344, 9.952, 21.705], [5.594, 3.586, 21.411], [9.096, 6.114, 21.218], [9.093, 2.115, 22.81], [1.91, 2.653, 15.224], [0.578, 8.855, 17.916], [6.101, -0.079, 17.398], [9.033, 0.889, 18.941], [5.595, 6.113, 21.218], [9.095, 3.586, 21.42], [6.056, 1.482, 15.991], [2.137, 5.208, 17.46], [7.667, 7.298, 19.048], [9.241, 7.488, 15.147], [7.345, 4.7, 21.701], [7.34, 3.263, 23.231], [0.381, 4.867, 19.616], [0.345, 4.702, 21.706], [7.32, 3.589, 17.74], [3.88, 0.135, 19.41], [0.101, 2.047, 18.686], [3.841, 4.128, 17.524], [1.889, 1.126, 19.072], [3.886, 5.249, 19.431], [4.874, 7.044, 13.761], [2.091, 0.866, 21.221], [2.093, 8.839, 21.42], [7.3, 8.757, 17.752], [7.477, 2.192, 19.326], [9.137, 9.734, 17.684], [0.342, 9.953, 21.707], [5.596, 0.863, 21.221], [5.799, 6.284, 19.117], [2.09, 6.117, 21.223], [0.027, 7.526, 16.545], [3.844, 4.701, 21.702], [3.327, 9.554, 13.022], [3.846, 6.068, 23.176], [0.335, -0.344, 19.62], [9.093, 8.837, 21.415], [3.845, 3.26, 23.229], [5.421, 10.4, 11.636], [5.595, 8.835, 21.414], [5.784, 0.989, 19.178], [7.301, 10.106, 19.598], [7.316, 4.86, 19.591], [0.344, 0.82, 23.182], [7.549, 7.633, 16.163], [9.172, 5.922, 19.137], [2.094, 2.114, 22.807], [0.425, 8.023, 13.746], [7.343, 8.511, 23.231], [0.341, 8.512, 23.232], [4.24, 0.863, 15.904], [5.382, 7.956, 18.172], [1.916, 6.232, 19.118], [2.093, 7.365, 22.808], [3.845, 8.51, 23.23], [0.344, 3.263, 23.234], [0.106, 7.338, 19.177], [7.344, 0.82, 23.18], [8.956, 4.737, 17.538], [3.843, 0.818, 23.176], [2.094, 3.587, 21.418], [9.094, 0.866, 21.224], [5.594, 7.363, 22.804], [9.093, 7.364, 22.804], [2.555, 0.452, 14.643], [2.718, 2.707, 18.286], [1.766, 0.003, 17.438], [9.096, 5.795, 14.112], [9.112, 1.364, 14.759], [1.203, 5.098, 14.319], [6.621, 1.57, 12.289], [2.678, 7.411, 13.933], [3.857, 9.387, 17.29], [6.589, 3.394, 15.828], [8.235, 1.752, 16.978], [0.474, 3.626, 17.09], [5.891, 5.252, 14.669], [2.752, 8.871, 15.526], [5.715, 5.12, 17.52], [8.967, 9.411, 14.536], [6.973, 0.974, 14.325], [5.189, 8.063, 11.89], [2.416, 8.012, 18.404]]}, "run_times": ["melt and quench of 2 cells with the learned potential PET-MAD, 64 runs (163 atoms): 2,271 to 5,568 s each on 4 vCPUs (AMD EPYC, Intel Xeon).", "r²SCAN relaxation in VASP, 127 runs (163 atoms): 936 to 10,244 s each on 16 vCPUs (AMD EPYC, Intel Xeon).", "HSE06 single point in VASP, 4 runs (163 atoms): 1,462 to 2,427 s each on 16 vCPUs (AMD EPYC, Intel Xeon)."]}